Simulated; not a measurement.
{"formula": "TaNi6Al", "space_group": "P6_3/mmc", "property": "electric field gradients and quadrupole couplings", "method": {"name": "r²SCAN", "program": "our DFT code", "known_error": "In our tests on 74 crystals, 83 quadrupole couplings of various elements lay typically 10% from the measured ones, and within 25% four times in five, though small ones can be far off."}, "notes": ["The gradients are for atoms at rest. Vzz is the tensor's principal value of largest size. A coupling is the size of eQVzz/h, for the isotope's tabulated quadrupole moment Q (Stone, IAEA, INDC(NDS)-0833, 2021). A site's number counts its element's sites in the structure's order.", "Spin–orbit coupling is left out, which can move the gradients at and beside Ta. In our tests it moved some heavy elements' by next to nothing, and Bi's in Bi₂Se₃ by over half."], "caution": "Some of these results are doubtful; see the notes after them.", "values": {"sites": {"Ta": {"Vzz_1e21_V_per_m2": -4.49, "asymmetry": 0.0, "isotope": "181Ta", "quadrupole_coupling_size_MHz": 345, "highest_NQR_line_MHz": 73.8}, "Ni1": {"Vzz_1e21_V_per_m2": 5.09, "asymmetry": 0.66, "isotope": "61Ni", "quadrupole_coupling_size_MHz": 19.9, "highest_NQR_line_MHz": 10.7}, "Ni2": {"Vzz_1e21_V_per_m2": 1.12, "asymmetry": 0.1, "isotope": "61Ni", "quadrupole_coupling_size_MHz": 4.39, "highest_NQR_line_MHz": 2.2}, "Al": {"Vzz_1e21_V_per_m2": -0.03}}}, "structure": {"cell": {"a": 5.071, "c": 8.221}, "sites": [["Ta", "2a", 0, 0, 0], ["Ni", "6g", 0.5, 0, 0], ["Ni", "6h", 0.8265, 0.653, 0.25], ["Al", "2c", "1/3", "2/3", 0.25]], "relaxed_in": "r²SCAN", "starting_structure": "a calculated one from the Materials Project"}, "ground_state": {"method": "r²SCAN", "program": "our DFT code", "energy_above_hull_meV_per_atom": 9, "magnetic_order": "none"}, "notes_on_the_results": {"notes": ["By Löwdin's projections, Al's p orbital along the axis of Vzz holds 0.87 electrons, and the two across it 0.88 each on average. These counts move charge from anions to cations, so they compare only between sites with like neighbours, and to about 0.03 electron. In our tests an imbalance of under 0.2 electron followed the gradient poorly.", "The gradient at Ni1 and Ni2 is less sure than the known error says. In our repeats of gradients over 0.3 × 10²¹ V/m² that passed our other checks, our DFT code's and VASP's sizes differed by over a quarter at 17 of 48 sites of Ni and 12 of 44 of Ir, against 4% of all others.", "At Ta, Ni1 and Ni2, a coarser mesh of k-points may change the gradient by up to a quarter, or by 0.04 × 10²¹ V/m² where it is small.", "At Al the asymmetry comes out as 0.00, with Vzz along c, and 27Al's coupling and highest NQR line as 0.116 and 0.035 MHz. Only Vzz is given as a value, and it shows only that the gradient is near zero, since in a metal so small a one may be mostly the k-mesh's noise.", "The remaining notes are on the crystal's structure and ground state.", "The crystal lies 9 meV per atom above another structure of this formula, one built by analogy with a form of TaNi₆Ga, in space group P4/mmm."]}, "run_times": {"this_property": ["Our DFT code, r²SCAN single point with electric field gradients (16 atoms, 1,352 k-points): 26 s on 16 vCPUs (Intel Xeon).", "Our DFT code, r²SCAN single point with electric field gradients (16 atoms, 600 k-points): 62 s on 4 vCPUs (Intel Xeon).", "Our DFT code, r²SCAN single point (16 atoms, 600 k-points): 91 s on 4 vCPUs (Intel Xeon).", "Together these used 17 vCPU-minutes."]}}